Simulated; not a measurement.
{"formula": "Ra2PaP3", "space_group": "C2/m", "property": "relaxed structure and formation energy", "method": {"name": "r²SCAN+rVV10", "program": "dft", "known_error": "On compounds of Pa to Cm in our tests, with or without rVV10, it missed over 50 measured formation enthalpies by 0.07 to 0.08 eV per atom and 147 volumes by 2.2% on average."}, "notes": ["A learned potential took the relaxation's first steps, and DFT finished it. No distortion of lower symmetry was looked for, except any that an order of spins or orbitals brings, so the crystal may be unstable against one.", "The values with spin–orbit coupling rest on a further run, with no atom moved. All the others leave it out. With Pa to Cm we haven't tested the coupling's effect on the formation energy against measurement, and it can differ much between functionals and between programs.", "The hull is built from a list of measured and predicted phases of these elements, in the same method. Most of those were relaxed by a learned potential and then loosely by DFT, which in a few left the potential's cell as it was.", "In our tests the cohesive energies of Th to Cm missed by up to 1 eV per atom.", "A label such as Ra1 counts that element's sites, in the structure's order.", "Our list of phases has no other structure of this formula, so none was compared.", "Nearly all the compounds of Ra from which the hull is built are copies of like elements' compounds, so a missing competing phase is likelier than usual.", "Few compounds of Pa have been made, so a missing competing phase is likelier than usual.", "Radium and protactinium have no stable isotopes, so this crystal is radioactive."], "caution": "Some of these results are doubtful; see the notes after them.", "values": {"formation_energy_eV_per_atom": -1.223, "energy_above_hull_meV_per_atom": 0, "cohesive_energy_eV_per_atom": 4.7, "band_gap_eV": 0.68, "gap_is_direct": false, "least_direct_gap_eV": 0.91, "density_g_per_cm3": 6.84, "volume_Å3_per_atom": 31.38, "magnetic_order": "none", "formation_energy_with_spin_orbit_eV_per_atom": -1.238, "band_gap_with_spin_orbit_eV": 0.67, "least_direct_gap_with_spin_orbit_eV": 0.83, "dimensions_of_bonding": 3, "is_polar": false, "nearest_neighbours_Å": {"Pa–P": 2.81, "Ra–P": 3.16}, "neighbours": {"Ra1": "6 P (2 at 3.16 and 4 at 3.51 Å) [RaP₆ octahedron, uneven bonds, angles 76 to 104°]", "Ra2": "6 P (2 at 3.24 and 4 at 3.26 Å) [RaP₆ octahedron, angles 79 to 101°]", "Ra3": "6 P (2 at 3.19, 2 at 3.48 and 2 at 3.54 Å) [RaP₆ octahedron, uneven bonds, angles 76 to 107°]", "Pa": "6 P (2 at 2.81, 2 at 2.82 and 2 at 2.83 Å) [PaP₆ octahedron, angles 77 to 96°]", "P1": "2 Pa at 2.81 Å (103° apart) and 4 Ra (1 at 3.16, 1 at 3.24 and 2 at 3.48 Å)", "P2": "2 Pa at 2.82 and 2.83 Å (102° apart) and 4 Ra at 3.19 to 3.54 Å"}, "lowest_mixture_of_other_formulas": [{"formula": "Ra5P4", "space_group": "Pnma", "share_of_atoms": 0.562, "formation_energy_eV_per_atom": -1.11, "structure_is_by_analogy": true}, {"formula": "Pa3P4", "space_group": "I-43d", "share_of_atoms": 0.389, "formation_energy_eV_per_atom": -1.364, "structure_is_from": "the Materials Project"}, {"formula": "Ra3P4", "space_group": "Fdd2", "share_of_atoms": 0.049, "formation_energy_eV_per_atom": -1.04, "structure_is_by_analogy": true}], "energy_above_that_mixture_meV_per_atom": -18}, "structure": {"cell": {"a": 7.632, "b": 13.169, "c": 7.913, "beta": 108.74}, "sites": [["Ra", "2a", 0, 0, 0], ["Ra", "2d", 0, 0.5, 0.5], ["Ra", "4g", 0, 0.342, 0], ["Pa", "4h", 0, 0.1676, 0.5], ["P", "4i", 0.1873, 0, 0.6971], ["P", "8j", 0.242, 0.1894, 0.2963]], "relaxed_in": "r²SCAN+rVV10", "before_relaxation": {"source": "a guess, made by putting other elements into another crystal's structure, with its cell estimated from like compounds, by learned potentials and a fit to DFT's volumes", "space_group": "C2/m", "cell": {"a": 7.629, "b": 13.228, "c": 7.896, "beta": 108.86}, "sites": [["Ra", "2a", 0, 0, 0], ["Ra", "2d", 0, 0.5, 0.5], ["Ra", "4g", 0, 0.3412, 0], ["Pa", "4h", 0, 0.1679, 0.5], ["P", "4i", 0.1945, 0, 0.7025], ["P", "8j", 0.243, 0.1876, 0.2927]]}}, "notes_on_the_results": {"notes": ["With a gap as narrow as this crystal's, r²SCAN+rVV10 can put the wrong valley lowest, as it does in Ge.", "Through their 6 P, Ra1 and Ra3 each share edges with 8 Ra and 4 Pa, and corners with 2 Ra (Ra–P–Ra 161 to 164°) and 4 Pa. Through its 6 P, Ra2 shares edges with 6 Ra and 6 Pa, and corners with 6 Ra (Ra–P–Ra 161 to 164°). Through its 6 P, Pa shares edges with 9 Ra and 3 Pa, and corners with 6 Ra.", "The formation energy is relative to bcc Ra, tetragonal Pa and black P (measured enthalpies usually start from red P or else from white P, which lies higher).", "The relaxed crystal is itself among the listed phases, one built by analogy with a form of Ba₂PaP₃.", "No moments survive from a start with parallel spins.", "The band gap is indirect, from Γ to the zone-boundary point k = (0, 1, 0). The least direct gap lies at the zone-boundary point k = (0, 1, 0). Here k is in the reciprocal axes of the conventional cell.", "At its size, the gap in r²SCAN+rVV10 is typically 20 to 40% too narrow, by our tests, and can be under half the real one."]}, "run_times": {"relaxation_and_ground_state": ["The learned potential PET-MAD, first guess at the structure, which DFT may not use (12 atoms): 10 s on 4 vCPUs (Intel Xeon).", "r²SCAN+rVV10 single point, 2 runs (12 atoms): 1.7 min (3×3×3 k-mesh, spin-polarised) and 1.7 min (32 k-points) on 4 vCPUs (Intel Xeon).", "r²SCAN+rVV10 single point, 2 runs (12 atoms): 22 s (128 k-points) and 22 s (96 k-points) on 16 vCPUs (Intel Xeon).", "r²SCAN+rVV10 relaxation (12 atoms, 60 k-points, 6 steps): 94 s on 16 vCPUs (Intel Xeon).", "r²SCAN+rVV10 single point with band energies, 2 runs (12 atoms, 63 k-points): 24 s (bands at 94 k-points) and 31 s (bands at 10 k-points) on 16 vCPUs (Intel Xeon).", "r²SCAN+rVV10+SOC single point with band energies (12 atoms, 32 k-points, bands at 11 k-points): 92 s on 16 vCPUs (Intel Xeon).", "Together these used 90 vCPU-minutes."]}}